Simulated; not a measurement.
{"formula": "TlCuPS3", "space_group": "P2_1/c", "property": "electric field gradients and quadrupole couplings", "method": {"name": "r²SCAN", "program": "dft", "known_error": "In our tests on 74 crystals, 83 quadrupole couplings of various elements lay typically 10% from the measured ones, and within 25% four times in five, though small ones can be far off."}, "notes": ["The gradients are for atoms at rest. Vzz is the tensor's principal value of largest size. A coupling is the size of eQVzz/h, for the isotope's tabulated quadrupole moment Q (Stone, IAEA, INDC(NDS)-0833, 2021). A site's number counts its element's sites in the structure's order.", "Spin–orbit coupling is left out, which can move the gradients at and beside Tl. In our tests it moved some heavy elements' by next to nothing, and Bi's in Bi₂Se₃ by over half.", "We haven't compared a gradient at Tl with measurement, so the known error doesn't cover it.", "The remaining notes are on the crystal's structure and ground state.", "r²SCAN puts Cu's and Ag's filled d levels too high, so such a compound's gap is typically 0.6 to 1.1 eV too narrow, and can close.", "With spin–orbit coupling a gap in r²SCAN is usually too narrow, so it needn't be nearer the real one than the gap without."], "values": {"sites": {"Tl": {"Vzz_1e21_V_per_m2": -7.8, "asymmetry": 0.67}, "Cu": {"Vzz_1e21_V_per_m2": 9.98, "asymmetry": 0.13, "Vzz_axis": "at 87° to its shortest bond (to S)", "isotope": "63Cu", "quadrupole_coupling_size_MHz": 53.1, "highest_NQR_line_MHz": 26.6}, "P": {"Vzz_1e21_V_per_m2": -0.45, "asymmetry": 0.7}, "S1": {"Vzz_1e21_V_per_m2": 16.7, "asymmetry": 0.39, "isotope": "33S", "quadrupole_coupling_size_MHz": 28.0, "highest_NQR_line_MHz": 14.3}, "S2": {"Vzz_1e21_V_per_m2": 16.4, "asymmetry": 0.4, "isotope": "33S", "quadrupole_coupling_size_MHz": 27.5, "highest_NQR_line_MHz": 14.1}, "S3": {"Vzz_1e21_V_per_m2": 17.3, "asymmetry": 0.3, "isotope": "33S", "quadrupole_coupling_size_MHz": 29.1, "highest_NQR_line_MHz": 14.8}}}, "structure": {"cell": {"a": 7.498, "b": 8.754, "c": 11.095, "beta": 130.9}, "sites": [["Tl", "4e", 0.1913, 0.0235, 0.2592], ["Cu", "4e", 0.4163, 0.1663, 0.7392], ["P", "4e", 0.4253, 0.606, 0.4259], ["S", "4e", 0.1887, 0.5299, 0.199], ["S", "4e", 0.282, 0.7244, 0.5038], ["S", "4e", 0.29, 0.222, 0.018]], "relaxed_in": "r²SCAN", "starting_structure": "a calculated one from the Materials Project"}, "ground_state": {"method": "r²SCAN", "program": "dft", "energy_above_hull_meV_per_atom": 0, "magnetic_order": "none"}, "notes_on_the_results": {"notes": ["Among the atoms of Cu, Vzz lies along 2 different directions.", "By Löwdin's projections, Cu's d orbitals hold 9.78 electrons, and dxy + dx²−y² − (dxz + dyz)/2 − dz² is −0.04, with z along the axis of Vzz. These counts move charge from anions to cations, so they compare only between sites with like neighbours, and to about 0.03 electron. A positive imbalance makes Vzz more positive, but uneven p orbitals, which aren't counted, often outweigh it."]}, "run_times": {"this_property": ["r²SCAN single point with electric field gradients (24 atoms, 72 k-points): 17 s on 16 vCPUs (AMD EPYC).", "r²SCAN single point (24 atoms, 72 k-points): 20 s on 16 vCPUs (AMD EPYC).", "Together these used 9.9 vCPU-minutes."]}}